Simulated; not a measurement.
{"formula": "SrCa4Mg2", "space_group": "Cmmm", "property": "orbital make-up of the electronic states", "method": {"name": "r²SCAN, with Löwdin's projections of the states", "program": "our DFT code", "known_error": "In our tests on 61 crystals, our DFT code and VASP agreed within 0.05 eV on a centre and 1 point on a share nine times in ten, but another choice of orbitals often changes a share by 10 to 60% of itself, and typically moves a centre by 0.1 eV, or by 0.3 for an early metal's d and 0.7 for a metal's p."}, "notes": ["Our DFT code projects the states on free atoms' orbitals, made orthogonal by Löwdin's method, and our own script averages over energy, so counts and shares are approximate.", "Densities of states are of both spins, and are converged to about 5%, except beside narrow peaks and in dips. Those at the Fermi level are averaged over about 0.1 eV, so beside a steep edge they take in its tail.", "The empty d shells of Sr and Ca are projected on for the shares, and not for the counts.", "The d shells of Sr and Ca are wide enough to take in part of the neighbours' states, so their weight at the Fermi level can be too high."], "caution": "Some of these results are doubtful; see the notes after them.", "structure": {"cell": {"a": 6.039, "b": 22.669, "c": 4.01}, "sites": [["Sr", "2a", 0, 0, 0], ["Ca", "4i", 0, 0.3046, 0], ["Ca", "4j", 0, 0.1531, 0.5], ["Mg", "4j", 0, 0.4323, 0.5]], "relaxed_in": "r²SCAN", "starting_structure": "a calculated one from the Alexandria database"}, "values": {"states_at_the_fermi_level_per_eV_per_atom": 1.14, "mean_states_per_eV_per_atom_in_ranges_from_the_fermi_level": {"−1.5 to 0 eV": 0.69, "−0.3 to 0 eV": 0.92, "0 to 0.3 eV": 1.31, "0 to 1.5 eV": 1.12}, "shares_at_the_fermi_level_percent": {"Ca 3d": 43, "Sr 4d": 17, "the rest": 40}, "states_at_the_fermi_level_per_eV_per_atom_of_its_element": {"Sr 4d": 1.35, "Ca 3d": 0.86}}, "ground_state": {"method": "r²SCAN", "program": "our DFT code", "energy_above_hull_meV_per_atom": 93, "magnetic_order": "none"}, "notes_on_the_results": {"notes": ["This analysis names no shell of its elements.", "Within 1.5 eV of the Fermi level the density of states, per eV and atom and averaged over about 0.1 eV, is highest (1.37) at +0.25 eV. Within 1.5 eV of the Fermi level it is lowest (0.50) at the lower end of that range.", "The rest of the states lies in shells that aren't named, such as most elements' outer s, or in no orbital, as between the atoms. At the Fermi level it is so large that the named shells are a poor description. Most metals' empty p shells aren't projected on, so their neighbours' counts and shares take in part of that weight."]}, "run_times": {"this_property": ["Our DFT code, r²SCAN single point with density of states (7 atoms, 324 k-points, 1,936-point k-mesh for the density of states): 24 s on 16 vCPUs (AMD EPYC)."]}}